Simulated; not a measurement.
{"formula": "FeV2(PO4)3", "space_group": "P-1", "property": "Bader charges", "method": {"name": "r²SCAN+U (U = 2.5 eV on Fe and 1 eV on V), with Bader's analysis of the density", "program": "our DFT code", "known_error": "In our tests on over 100 crystals, our DFT code's and VASP's mean charges of an element differed by 0.01 e in the median, and by about 0.3 e at most, in perchlorates, where our DFT code's match a calculation with all the electrons."}, "notes": ["Sites are numbered by element in the order of the structure's list, and are given only where an element's atoms differ by 0.05 e or more.", "A Bader charge is not an oxidation state: in a salt it's usually smaller, and in an alloy it also counts how the atoms share the space.", "Our own script averages the atoms' charges, and gives any maximum of the density on a bond between two like atoms of a non-metal or metalloid to those atoms.", "The remaining notes are on the crystal's structure and ground state.", "In our tests on oxides, the gap in r²SCAN with a U missed measured ones by 0.5 eV on average, and was about as often too wide as too narrow.", "r²SCAN+U can choose the wrong magnetic order, or give one to a crystal that really has none.", "With a U, an order of the d orbitals can distort a crystal far more than it really does."], "values": {"mean_charges_e": {"Fe": 1.58, "V": 2.2, "P": 3.9, "O": -1.47}, "charges_of_unlike_sites_e": {"V1": 2.1, "V2": 2.31, "O1": -1.51, "O2": -1.5, "O3": -1.5, "O4": -1.4, "O5": -1.49, "O6": -1.47, "O7": -1.51, "O8": -1.43, "O9": -1.49, "O10": -1.46, "O11": -1.48, "O12": -1.43}, "mean_basin_volumes_Å3": {"Fe": 11.1, "V": 7.3, "P": 2.8, "O": 15.0}}, "structure": {"cell": {"a": 8.398, "b": 8.428, "c": 8.514, "alpha": 60.48, "beta": 60.77, "gamma": 60.94}, "sites": [["Fe", "1a", 0, 0, 0], ["Fe", "1h", 0.5, 0.5, 0.5], ["V", "2i", 0.1429, 0.14, 0.1394], ["V", "2i", 0.3549, 0.357, 0.3569], ["P", "2i", 0.0419, 0.7497, 0.4584], ["P", "2i", 0.2514, 0.5402, 0.9574], ["P", "2i", 0.4588, 0.042, 0.7478], ["O", "2i", 0.0038, 0.8061, 0.6179], ["O", "2i", 0.0506, 0.9128, 0.2639], ["O", "2i", 0.0915, 0.7367, 0.9448], ["O", "2i", 0.1185, 0.3201, 0.5008], ["O", "2i", 0.1913, 0.3827, 0.9871], ["O", "2i", 0.2404, 0.5882, 0.4337], ["O", "2i", 0.2613, 0.0512, 0.9057], ["O", "2i", 0.3176, 0.493, 0.1189], ["O", "2i", 0.3856, 0.9926, 0.1869], ["O", "2i", 0.4173, 0.5608, 0.7627], ["O", "2i", 0.4416, 0.2409, 0.5843], ["O", "2i", 0.4938, 0.1172, 0.3223]], "relaxed_in": "r²SCAN+U (U = 2.5 eV on Fe and 1 eV on V)", "starting_structure": "a calculated one from the Materials Project"}, "ground_state": {"method": "r²SCAN+U", "program": "our DFT code", "energy_above_hull_meV_per_atom": 21, "magnetic_order": "ferromagnetic"}, "notes_on_the_results": {"notes": ["The remaining notes are on the crystal's structure and ground state.", "The crystal's relaxation began in space group R-3c with 36 atoms in the primitive cell, and didn't keep that symmetry."]}, "run_times": {"this_property": ["Our DFT code, r²SCAN+U single point with Bader charges (36 atoms, 160 k-points, spin-polarised): 3.9 min on 16 vCPUs (AMD EPYC)."]}}